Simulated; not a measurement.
{"formula": "BaCeO3", "space_group": "Pnma", "property": "electric field gradients and quadrupole couplings", "method": {"name": "r²SCAN", "program": "dft", "known_error": "In our tests on 74 crystals, 83 quadrupole couplings of various elements lay typically 10% from the measured ones, and within 25% four times in five, though small ones can be far off."}, "notes": ["The gradients are for atoms at rest. Vzz is the tensor's principal value of largest size. A coupling is the size of eQVzz/h, for the isotope's tabulated quadrupole moment Q (Stone, IAEA, INDC(NDS)-0833, 2021). A site's number counts its element's sites in the structure's order.", "Spin–orbit coupling is left out, which can move the gradients at and beside Ce. In our tests it moved some heavy elements' by next to nothing, and Bi's in Bi₂Se₃ by over half.", "The remaining notes are on the crystal's structure and ground state.", "The gap in r²SCAN is typically 20 to 30% too narrow, by our tests."], "caution": "Some of these results are doubtful; see the notes after them.", "structure": {"cell": {"a": 6.238, "b": 8.799, "c": 6.249}, "sites": [["Ba", "4c", 0.0228, 0.25, 0.4927], ["Ce", "4a", 0, 0, 0], ["O", "4c", 0.4827, 0.25, 0.5789], ["O", "8d", 0.2215, 0.5427, 0.7224]], "relaxed_in": "r²SCAN", "starting_structure": "a measured one from the Crystallography Open Database"}, "values": {"sites": {"Ba": {"Vzz_1e21_V_per_m2": -8.0, "asymmetry": 0.01, "isotope": "137Ba", "quadrupole_coupling_size_MHz": 45.7, "highest_NQR_line_MHz": 22.8}, "Ce": {"Vzz_1e21_V_per_m2": 3.22, "asymmetry": 0.95}, "O1": {"Vzz_1e21_V_per_m2": 0.92, "asymmetry": 0.52, "Vzz_axis": "along a", "isotope": "17O", "quadrupole_coupling_size_MHz": 0.569, "highest_NQR_line_MHz": 0.163}, "O2": {"Vzz_1e21_V_per_m2": 0.97, "asymmetry": 0.84, "Vzz_axis": "at 87° to its shortest bond (to Ce)", "isotope": "17O", "quadrupole_coupling_size_MHz": 0.602, "highest_NQR_line_MHz": 0.163}}}, "ground_state": {"method": "r²SCAN", "program": "dft", "energy_above_hull_meV_per_atom": 0, "magnetic_order": "none"}, "notes_on_the_results": {"notes": ["By Löwdin's projections, O1's p orbital along the axis of Vzz holds 1.64 electrons, and the two across it 1.61 each on average; O2's p orbital along the axis of Vzz holds 1.64 electrons, and the two across it 1.61 each on average. These counts move charge from anions to cations, so they compare only between sites with like neighbours, and to about 0.03 electron. In our tests an imbalance of under 0.2 electron followed the gradient poorly.", "Where the asymmetry is near 1, Vzz's sign and axis say little."]}, "run_times": {"this_property": ["r²SCAN single point with electric field gradients (20 atoms, 120 k-points): 50 s on 4 vCPUs (AMD EPYC).", "r²SCAN single point (20 atoms, 120 k-points): 52 s on 4 vCPUs (AMD EPYC).", "Together these used 6.8 vCPU-minutes."]}}